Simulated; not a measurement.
{"formula": "WC", "space_group": "P-6m2", "property": "sound speeds, the Debye temperature, and rough estimates of the thermal conductivity", "method": {"name": "Christoffel's equation for sound, starting from the crystal as relaxed in vdW-DF3-opt2", "program": "VASP 6.6.1", "run_in": "vdW-DF3-opt2", "by_quantity": ["Debye temperature, longitudinal speed of sound, transverse speed of sound: vdW-DF3-opt2, from the elastic constants"], "in_general": "The elastic constants, from strained cells in the ground state's own method, give the speeds and the Debye temperature. Cahill's model gives the conductivity of a glass, and Slack's formula a rough one for the crystal, with no scattering calculated and the anharmonicity guessed from Poisson's ratio. In our test on 51 measured crystals, with r²SCAN's elastic constants, Slack's was typically off by a factor of 2.6, either way. The ground state's own program gives the stresses. Our own scripts fit the elastic constants to them, and apply the published formulas."}, "values": {"longitudinal_sound_speed_of_a_polycrystal_in_km/s": 7.07, "shear_sound_speed_of_a_polycrystal_in_km/s": 4.29, "Debye_mean_of_the_sound_speeds_in_km/s": 4.72, "highest_sound_speed_in_any_direction_in_km/s": 7.85, "lowest_sound_speed_in_any_direction_in_km/s": 3.9, "acoustic_impedance_of_a_polycrystal_in_MRayl": 110.3, "Debye_temperature_from_the_elastic_constants_in_K": 644, "least_lattice_thermal_conductivity_at_300_K_by_Cahill's_model_in_W/(m_K)": 1.42, "lattice_thermal_conductivity_at_300_K_by_Slack's_formula_in_W/(m_K)": null}, "structure": {"cell": {"a": 2.911, "c": 2.84}, "sites": [["W", "1a", 0, 0, 0], ["C", "1d", "1/3", "2/3", 0.5]], "relaxed_in": "vdW-DF3-opt2", "starting_structure": "a measured one from the Crystallography Open Database"}, "notes_on_the_results": {"notes": ["Sound, from the elastic constants by VASP's vdW-DF3-opt2: in a polycrystal 7.07 km/s lengthwise and 4.29 in shear, from a bulk modulus of 397 GPa, a shear modulus of 287 GPa and a density of 15.60 g/cm³. Its acoustic impedance is 110.3 MRayl.", "The three waves' speeds in km/s are 6.77, 4.45 and 3.90 along a; 7.85, 4.45 and 4.45 along c. Over all directions they range from 3.90 to 7.85.", "Debye temperature: 644 K, from a mean speed of 4.72 km/s, which is over the single crystal's directions and weights the slowest waves most.", "Cahill's model gives 1.42 W/(m K) at 300 K for the conductivity that its lattice would have as a glass, which is roughly the least that it could have.", "In vdW-DF3-opt2 it is a metal, whose electrons carry and scatter heat, so Slack's estimate is left out."]}, "run_times": {"this_calculation": ["The learned potential PET-OMat, finite-difference Hessian to precondition DFT's relaxation, 4 runs (2 atoms): 1 to 9 s each on 4 vCPUs (Intel Xeon), summing to 19 s.", "VASP, vdW-DF3-opt2 relaxation in a fixed cell for the elastic constants, 4 runs (2 atoms, 22,736 k-points): from 46 s (1 step) to 16 min (3 steps) on 16 vCPUs (AMD EPYC), summing to 32 min.", "Together these used 8.5 vCPU-hours."]}}